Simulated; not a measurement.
{"formula": "RhSb3", "space_group": "Im-3", "property": "relaxed structure and ground state", "method": {"name": "r²SCAN", "program": "ABINIT 10.8.3", "in_general": "The crystal is relaxed with density functional theory in ABINIT, a plane-wave PAW code, using r²SCAN, a meta-GGA functional, with spin. DFT starts from a learned potential's guess (PET-MAD or PET-OMat) where that lies near the starting structure, and from the starting structure too where the guess goes far. A few collinear magnetic orders are tried wherever a moment survives, and the relaxation keeps the starting symmetry unless such an order lowers it. All this is at 0 K, for perfectly ordered crystals, without zero-point energy, spin–orbit coupling, a Hubbard U or long-range dispersion forces. ABINIT's PAW files are the JTH set, which was made with PBE."}, "structure": {"cell": {"a": 9.314}, "sites": [["Rh", "8c", 0.25, 0.25, 0.25], ["Sb", "24g", 0, 0.1542, 0.3397]], "relaxed_in": "r²SCAN", "starting_structure": "a measured one from the Crystallography Open Database", "before_relaxation": {"space_group": "Im-3", "cell": {"a": 9.232}, "sites": [["Rh", "8c", 0.25, 0.25, 0.25], ["Sb", "24g", 0, 0.1517, 0.342]]}}, "values": {"volume_Å3_per_atom": 25.25, "density_g_per_cm3": 7.7, "formation_energy_eV_per_atom": -0.443, "band_gap_eV": 0.0, "magnetic_order": "none"}, "measured": ["Measured at an unlisted temperature: a = 9.232 Å (Acta Chemica Scandinavica A 28, 99, 1974; COD 9015265). The relaxed volume is 2.7% larger. In the measured cell, the relaxed fractional coordinates put every atom within 0.04 Å of its measured place."], "notes_on_the_results": {"notes": ["Relaxed RhSb₃: space group Im-3, 16 atoms in the primitive cell, 25.25 Å³ per atom, 7.70 g/cm³", "Neighbours: Rh has 6 Sb at 2.63 Å [octahedron, angles 85 to 95°]. Sb has 2 Rh at 2.63 Å and 2 Sb at 2.87 and 2.99 Å.", "Formation energy: −0.443 eV per atom, from fcc Rh (space group Fm-3m) and rhombohedral Sb (space group R-3m).", "Magnetism: no moments survive from a start with parallel spins.", "Band gap (r²SCAN): none, or under 0.05 eV, as the valence and conduction bands touch or nearly do. They are at most 0.01 eV apart, and the search goes no further. The density of states at the Fermi level, averaged over about 0.1 eV, is under 0.02 per eV per atom."]}, "run_times": {"this_calculation": ["ABINIT, r²SCAN single point, 2 runs (16 atoms): 6.2 min (3×3×3 k-mesh, spin-polarised, light settings) and 6.9 min (5×5×5 k-mesh) on 16 vCPUs (AMD EPYC).", "The learned potential PET-OMat, finite-difference Hessian to precondition DFT's relaxation (16 atoms): 13 s on 4 vCPUs (AMD EPYC).", "ABINIT, r²SCAN relaxation (16 atoms, 4×4×4 k-mesh, 2 steps): 9.6 min on 16 vCPUs (AMD EPYC).", "ABINIT, r²SCAN single point with band energies (16 atoms, 5×5×5 k-mesh, bands at 85 k-points): 23 min on 16 vCPUs (AMD EPYC).", "Together these used 12 vCPU-hours."]}}